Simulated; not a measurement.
{"formula": "YSc3Te6", "space_group": "P2_1/m", "property": "spin–orbit splittings at the band edges", "method": {"name": "r²SCAN with spin–orbit coupling", "program": "dft", "known_error": "In our tests on 11 semiconductors with no atom heavier than tellurium, r²SCAN's split-off energies were typically 5% under the measured ones (in Carrier and Wei, arXiv:cond-mat/0403409), while its gaps are usually too narrow, and its spin splittings have had only one test against measurement (Sakano et al., arXiv:1205.3005)."}, "notes": ["The bands, and so the gap, were made self-consistent with spin–orbit coupling, with no atom moved.", "The crystal has an inversion, which with time reversal keeps every level twofold, so no band's spins are split.", "Coordinates of k are in the reciprocal axes of the conventional cell.", "The remaining notes are on the crystal's structure and ground state.", "The ground state's band edges weren't searched for again with spin–orbit coupling, so its gap with that may be too wide. The ground state's two gaps alone don't show whether spin–orbit coupling has inverted the bands.", "With spin–orbit coupling a gap in r²SCAN+rVV10 is usually too narrow, unless the bands are inverted, so it needn't be nearer the real one than the gap without."], "caution": "Some of these results are doubtful; see the notes after them.", "values": {"r²SCAN_gap_without_the_coupling_eV": 0.33, "r²SCAN_gap_with_the_coupling_eV": 0.19, "valence_top_at": "Γ", "conduction_bottom_at": "near k = (0.25, 0, −0.17)", "valence_spin_splitting_meV": 0, "valence_spin_splitting_coefficient_α_eV_Å": 0, "conduction_spin_splitting_meV": 0, "conduction_spin_splitting_coefficient_α_eV_Å": 0}, "structure": {"cell": {"a": 12.028, "b": 4.173, "c": 12.259, "beta": 109.56}, "sites": [["Y", "2e", 0.048, 0.25, 0.1997], ["Sc", "2e", 0.1571, 0.25, 0.5832], ["Sc", "2e", 0.4368, 0.25, 0.3379], ["Sc", "2e", 0.6839, 0.25, 0.001], ["Te", "2e", 0.1162, 0.25, 0.9685], ["Te", "2e", 0.3905, 0.25, 0.5605], ["Te", "2e", 0.4791, 0.25, 0.1173], ["Te", "2e", 0.7371, 0.25, 0.774], ["Te", "2e", 0.801, 0.25, 0.2501], ["Te", "2e", 0.9182, 0.25, 0.5932]], "relaxed_in": "r²SCAN+rVV10", "starting_structure": "a calculated one from the Alexandria database"}, "ground_state": {"method": "r²SCAN+rVV10", "program": "dft", "energy_above_hull_meV_per_atom": 42, "magnetic_order": "none"}, "notes_on_the_results": {"notes": ["In so narrow a gap the coupling may have inverted the bands, which this calculation doesn't check.", "Without the coupling, the valence edge at Γ has three levels within 381 meV. With it, the second pair of levels there lies 195 meV lower than the first, and the third 722 meV lower. The closest fit to one threefold level has a split-off energy of 567 meV. That doesn't count as a value, since levels so far apart may be unrelated, and fit by chance.", "Without the coupling, the conduction edge isn't a threefold level that lies clear of the other bands, so it gets no split-off energy.", "The remaining notes are on the crystal's structure and ground state.", "In r²SCAN+rVV10, a gap as narrow as this crystal's is often half the real one, or less."]}, "run_times": {"this_property": ["r²SCAN single point (20 atoms, 18 k-points): 16 s on 4 vCPUs (AMD EPYC).", "r²SCAN single point (20 atoms, 81 k-points): 13 s on 16 vCPUs (AMD EPYC).", "r²SCAN single point with band energies, 3 runs (20 atoms, 48 k-points): from 14 s (bands at 22 k-points) to 36 s (bands at 101 k-points) on 16 vCPUs (AMD EPYC), summing to 66 s.", "r²SCAN+SOC single point with band energies (20 atoms, 36 k-points, with a search for the band edges over many further k-points): 53 s on 16 vCPUs (AMD EPYC).", "Together these used 36 vCPU-minutes."]}}